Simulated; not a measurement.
{"formula": "Y4SbTe7", "space_group": "P-4m2", "property": "optical response and colour of a metal", "method": {"name": "r²SCAN+rVV10", "program": "dft", "known_error": "In our tests on 21 metals, its reflectance near 633 nm missed the measured one by 4 percentage points in the median, but by 19 to 28 in copper, TiN and AuAl₂, and in an earlier test by 38 in VN."}, "notes": ["The spectrum is that of independent particles, without local fields or spin–orbit coupling. The free electrons' damping isn't calculated, but taken as 0.1 eV. The transitions between bands are smeared by 0.1 eV, and their lifetimes, which would smooth peaks and dips, are left out.", "A reflectance is a flat surface's at normal incidence, and the colour is that of its mirror reflection in daylight. They and ε are means over polarisations. The film is free-standing and has that mean ε, and the sunlight is AM1.5G. The sphere is far smaller than the wavelength, and a value for a range is a mean over photon energy. The dip is the lowest clear local minimum from 390 to 750 nm, and its place is only rough.", "The lowest plasmon is taken as the first energy at which ε₁ rises through zero with an ε₂ under 2, or under 5 if that zero is sharp. The strongest peak of energy loss can lie far higher. Over 8 eV ε₁ often grazes zero, so the plasmon can be many eV wide, and another zero could have counted. Its energy hasn't been tested against measurement."], "structure": {"cell": {"a": 4.38, "c": 17.93}, "sites": [["Y", "2g", 0, 0.5, 0.1377], ["Y", "2g", 0, 0.5, 0.6352], ["Sb", "1a", 0, 0, 0], ["Te", "1b", 0.5, 0.5, 0], ["Te", "1c", 0.5, 0.5, 0.5], ["Te", "1d", 0, 0, 0.5], ["Te", "2g", 0, 0.5, 0.3153], ["Te", "2g", 0, 0.5, 0.8121]], "relaxed_in": "r²SCAN+rVV10", "starting_structure": "a guess, made by putting other elements into another crystal's structure, and relaxing or resizing it with learned potentials"}, "values": {"unscreened_plasma_energy_of_free_electrons_eV": 4.93, "least_unscreened_plasma_energy_over_polarisations_eV": 0.16, "polarisation_of_plasmon_and_onset": "across c", "lowest_plasmon_eV": 16.08, "interband_onset_eV": null, "reflectance_percent": {"450 nm": 37, "550 nm": 29, "633 nm": 29, "650 nm": 31}, "permittivity_at_633_nm": {"ε1": 5.7, "ε2": 4.5}, "dip_in_reflectance": {"wavelength_nm": 600, "reflectance_percent": 27}, "interband_ε2": {"0.5 eV": 7.3, "0.75 eV": 8.5, "1 eV": 4.5, "1.25 eV": 3.1, "1.5 eV": 3.3, "2 eV": 4.2, "3 eV": 12, "5 eV": 12}, "colour_CIELAB": {"L*": 61, "a*": 3, "b*": -11, "C*": 11}, "sunlight_absorbed_by_an_opaque_piece_percent": 52, "daylight_through_a_10_nm_film_percent": 55, "width_of_hyperbolic_range_eV": 1.26, "absorption_of_a_small_sphere_in_water_um2_per_um3": {"400 to 700 nm": 12, "700 to 1350 nm": 10}, "mean_interband_ε2_from_800_to_2500_nm": 5.4}, "ground_state": {"method": "r²SCAN+rVV10", "program": "dft", "energy_above_hull_meV_per_atom": 61, "magnetic_order": "none"}, "notes_on_the_results": {"notes": ["The free electrons' plasma energy is 4.93 eV (6.0 across c and 0.2 along c). The plasmon is given for light polarised across c, where the crystal conducts best. That polarisation's ε₁ first rises through zero at 1.87 eV, but with an ε₂ of 4.9 that is too damped to count as a plasmon. With such a loss a zero counts only if its width is under a fifth of its energy, and this one's width is 0.80 eV. The lowest zero that is sharp, or has little loss, is the plasmon at 16.08 eV.", "Up to 8 eV, the mean ε₂ of the transitions between bands has a local peak of 15 at 4.4 eV. For light polarised across c, the ε₂ of the transitions between bands is already over 1 at 0.3 eV, the lowest energy that is looked at, so no onset is given. A clear window, in which it stays under 1 just above the plasmon, is looked for only where the plasmon lies under 5 eV.", "At 633 nm, depending on the polarisation, it reflects 26% across c and 36% along c, a contrast of 10 points.", "Between 0.5 and 5 eV, a small sphere of it in water absorbs with its most prominent peak at 1.64 eV, where its cross-section for each volume is 25 μm² per μm³ and ε is −3.3 + 4.9i for the polarisation that absorbs most. By 5 eV that cross-section has risen further, to 44. The sphere's plasmon needs ε₁ near −3.5 and a small ε₂.", "From 0.3 eV, the lowest energy that is looked at, to 1.56 eV the crystal is hyperbolic: ε₁ is negative for one polarisation and positive for another, and in both larger in size than ε₂. The loss matters least at 0.48 eV, where ε is −138 + 42i across c and 13 + 0.10i along c. Its upper end is set by the negative ε₁, and just beyond it ε is −4.7 + 4.8i across c."]}, "run_times": {"this_property": ["r²SCAN+rVV10 single point with independent-particle optics (12 atoms, 196 k-points, 98-point k-mesh for the optics, 202 bands, k·p interpolation between the k-points): 1.9 min on 4 vCPUs (AMD EPYC)."]}}